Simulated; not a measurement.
{"formula": "AgCuZrS3", "space_group": "Pnma", "property": "relaxed structure and formation energy", "method": {"name": "r²SCAN", "program": "dft", "known_error": "On compounds other than oxides and halides in our tests, it missed measured formation enthalpies by 0.06 eV per atom and volumes by 1.6% on average. Its competing phases and elements may have used any of our builds. Put on one zero, their energies agreed within 0.13 meV per atom in nine of ten, but about one magnetic run in fifty ended in another state."}, "notes": ["The hull is built from a list of measured and predicted phases of these elements, in the same method. Most of those were relaxed by a learned potential and then loosely by DFT, which in a few left the potential's cell as it was.", "In our tests the cohesive energies of 22 transition metals missed by 0.4 eV per atom on average, and a compound carries its elements' errors in proportion.", "A label such as S1 counts that element's sites, in the structure's order.", "Our list of phases has no other structure of this formula, so none was compared.", "r²SCAN puts Cu's and Ag's filled d levels too high, so such a compound's gap is typically 0.6 to 1.1 eV too narrow, and can close."], "caution": "Some of these results are doubtful; see the notes after them.", "values": {"formation_energy_eV_per_atom": -0.996, "energy_above_hull_meV_per_atom": 5, "cohesive_energy_eV_per_atom": 4.55, "band_gap_eV": 0.74, "gap_is_direct": true, "least_direct_gap_eV": 0.74, "density_g_per_cm3": 4.92, "volume_Å3_per_atom": 20.17, "magnetic_order": "none", "dimensions_of_bonding": 3, "is_polar": false, "nearest_neighbours_Å": {"Cu–S": 2.29, "Ag–S": 2.46, "Zr–S": 2.51}, "neighbours": {"Ag": "5 S (1 at 2.46, 2 at 2.65 and 2 at 3.26 Å), 2 Cu at 2.85 Å and 1 Zr at 3.34 Å [1 more S at 3.57 Å]", "Cu": "4 S (1 at 2.29, 1 at 2.33 and 2 at 2.34 Å), 2 Ag at 2.85 Å and 4 Zr (2 at 3.03 and 2 at 3.29 Å) [CuS₄ tetrahedron, angles 104 to 123°]", "Zr": "6 S at 2.51 to 2.66 Å, 4 Cu (2 at 3.03 and 2 at 3.29 Å), 1 Ag at 3.34 Å and 2 Zr at 3.73 Å [ZrS₆ octahedron, angles 86 to 97°]", "S1": "1 Cu at 2.33 Å, 2 Zr at 2.59 Å and 2 Ag at 2.65 Å", "S2": "2 Cu at 2.34 Å and 2 Zr at 2.51 and 2.66 Å", "S3": "1 Cu at 2.29 Å, 3 Ag (1 at 2.46 and 2 at 3.26 Å) and 2 Zr at 2.60 Å"}, "shortest_distances_of_other_pairs_Å": {"Ag–Ag": 3.73, "Cu–Cu": 3.73}, "lowest_mixture_of_other_formulas": [{"formula": "Cu4Zr7S16", "space_group": "R3m", "share_of_atoms": 0.643, "formation_energy_eV_per_atom": -1.464, "structure_is_by_analogy": true}, {"formula": "Ag2S", "space_group": "Cmcm", "share_of_atoms": 0.143, "formation_energy_eV_per_atom": -0.125, "structure_is_from": "the Materials Project"}, {"formula": "CuS", "space_group": "R-3m", "share_of_atoms": 0.143, "formation_energy_eV_per_atom": -0.293, "structure_is_from": "our own calculations"}, {"formula": "Ag", "share_of_atoms": 0.071}], "energy_above_that_mixture_meV_per_atom": 5}, "structure": {"cell": {"a": 9.858, "b": 3.727, "c": 13.179}, "sites": [["Ag", "4c", 0.1851, 0.25, 0.0395], ["Cu", "4c", 0.3538, 0.25, 0.7005], ["Zr", "4c", 0.381, 0.25, 0.2461], ["S", "4c", 0.1496, 0.25, 0.6113], ["S", "4c", 0.1407, 0.25, 0.3084], ["S", "4c", 0.5622, 0.25, 0.6232]], "relaxed_in": "r²SCAN", "before_relaxation": {"source": "a calculated one from the Open Quantum Materials Database", "space_group": "Pnma", "cell": {"a": 9.909, "b": 3.663, "c": 12.457}, "sites": [["Ag", "4c", 0.2142, 0.25, 0.0137], ["Cu", "4c", 0.2697, 0.25, 0.7124], ["Zr", "4c", 0.4931, 0.25, 0.238], ["S", "4c", 0.0817, 0.25, 0.6063], ["S", "4c", 0.2339, 0.25, 0.3333], ["S", "4c", 0.4701, 0.25, 0.6178]]}}, "notes_on_the_results": {"notes": ["DFT reaches this structure both by itself and after a learned potential has taken the relaxation's first steps. No distortion of lower symmetry was looked for, except any that an order of spins or orbitals brings, so the crystal may be unstable against one.", "The crystal's relaxation moved far from the starting structure.", "Through its 5 S, Ag shares edges with 4 Ag, 2 Cu and 2 Zr, and corners with 1 Cu and 6 Zr. Through its 4 S, Cu shares edges with 2 Ag and 4 Zr, and corners with 1 Ag and 2 Cu (Cu–S–Cu 105°). Through its 6 S, Zr shares edges with 2 Ag, 4 Cu and 2 Zr, and corners with 6 Ag and 2 Zr (Zr–S–Zr 145°).", "The formation energy is relative to fcc Ag, fcc Cu, ω-Zr (lower in r²SCAN than its usual form) and orthorhombic S₈.", "The CuS in the mixture lies 8 meV per atom below a measured form, which is in space group P6_3/mmc (COD 9009723).", "No moments survive from a start with parallel spins.", "The band gap is direct, at a point near k = (0, 0, 0.11). The conduction bands are as low at the zone-boundary point k = (0.5, 0, 0), to within 0.01 eV. Here k is in the reciprocal axes of the conventional cell."]}, "run_times": {"relaxation_and_ground_state": ["The learned potential PET-MAD, first guess at the structure, which DFT may not use (24 atoms): 15 s on 4 vCPUs (Intel Xeon).", "r²SCAN single point, 2 runs (24 atoms, 20 k-points, spin-polarised): 25 to 26 s each on 4 vCPUs (AMD EPYC).", "r²SCAN single point, 3 runs (24 atoms): from 12 s to 13 s (both of those: 96 k-points) on 16 vCPUs (AMD EPYC), summing to 37 s.", "r²SCAN relaxation, 2 runs (24 atoms): 18 s (20 k-points, 12 steps) and 47 s (48 k-points, 15 steps) on 16 vCPUs (AMD EPYC).", "r²SCAN single point with band energies, 3 runs (24 atoms, 60 k-points): from 10 s (bands at 8 k-points) to 26 s (bands at 75 k-points) on 16 vCPUs (AMD EPYC), summing to 47 s.", "Together these used 44 vCPU-minutes."]}}